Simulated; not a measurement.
{"formula": "GeSe2", "space_group": "I-42d", "property": "a dopant's or impurity's charge states, levels and formation energy", "of": {"defect": "Cl on Se's site"}, "series": ["Guests on Se's site in GeSe2 (I-42d)", "Cl on Se's site in different crystals"], "results": {"r²SCAN+rVV10": {"method": {"name": "r²SCAN+rVV10 supercell at one k-point, searched from several starting structures in PBEsol, corrected for its size, and set against HSE06's band edges, with the energies of the states that are stable or nearly so from a larger supercell of 96 atoms", "program": "VASP 6.6.1 for the supercells and the alignment of the band edges, and our DFT code for the host's permittivities, gap in HSE06 and competing phases, with our own scripts for the search, the relaxations and the size correction", "known_error": "As it's run here, 16 levels of single donors were 0.12 eV from measured ones on average, or 39% of their mean depth. It gave no value for 4 more, which may be the harder ones. The tests of the method as it's run here weren't blind: the calculation, and our rules for which values count, were refined after results on those cases had been seen, though nothing was fitted to them. With earlier builds and no larger supercell, a blind test missed our pass mark on 20 donors, whose depths were 0.15 eV from measured ones on average (75% of the mean depth). Formation energies were checked only for 8 interstitial 3d metals in Si, and were 0.43 eV (16%) from measured ones on average, and mostly too low.", "formation_energies": "They are VASP's, all lowered by 0.03 eV, which is our DFT code's difference from it on single points at a charge of +1, each with its own elements. That is because VASP's PAW files here are lighter."}, "values": {"host_band_gap_in_HSE06_eV": 2.38, "stable_charges": [1, 0, -1], "transition_levels": [{"charges": "+1/0", "above_valence_band_eV": 1.26, "below_conduction_band_eV": 1.12}, {"charges": "0/-1", "above_valence_band_eV": 1.33, "below_conduction_band_eV": 1.04}], "formation_energy_with_fermi_level_at_valence_band_top_eV": {"+1": -0.13, "0": 1.12, "-1": 2.46}, "formation_energy_with_fermi_level_in_mid_gap_eV": 1.05, "growth_for_these_energies": {"favours_the_defect": "most", "chemical_potentials_from_elements_at_0_K_eV": {"Cl": -1.43, "Se": -0.42}, "in_equilibrium_with": ["solid GeSe from Alexandria", "solid GeCl₄ from the Materials Project"]}, "unpaired_electrons": {"+1": 0, "0": 1, "-1": 0}, "capture_of_a_carrier": {"charge_before": 0, "captures": "hole", "zero_phonon_line_eV": 1.26, "relaxation_energy_eV": 0.75, "mean_phonon_energy_meV": 16, "huang_rhys_factor": 47.3, "classical_barrier_to_nonradiative_capture_eV": 0.08, "emission_peak_if_radiative_eV": 0.5, "emission_width_at_300_K_eV": 0.47}}, "bader_charges": {"method": "Bader's partition of r²SCAN+rVV10's density in our DFT code, on VASP's structures and spins, in units of e. They are usually much smaller than formal charges.", "by_the_cell's_charge": {"+1": {"guest": -0.52, "atom_that_it_replaces": -0.5, "nearest_neighbours": [{"element": "Ge", "count": 2, "mean_charge": 1.1, "in_the_perfect_crystal": 1.01}]}, "0": {"guest": -0.55, "atom_that_it_replaces": -0.5, "nearest_neighbours": [{"element": "Ge", "count": 1, "mean_charge": 1.19, "in_the_perfect_crystal": 1.01}]}, "−1": {"guest": -0.57, "atom_that_it_replaces": -0.5, "nearest_neighbours": [{"element": "Ge", "count": 1, "mean_charge": 1.19, "in_the_perfect_crystal": 1.01}]}}}, "second_code": {"method": "Our DFT code repeated the stable states in r²SCAN+rVV10 as single points on VASP's structures and spins, with its own PAW files and its own energies of the elements. It then searched each for a lower electronic state, with the spin free and the atoms held. The structures, the band edges, any change in a larger supercell and any hydrogen-like estimate are taken from the first calculation, so those aren't checked.", "levels_above_valence_band": {"(+1/0)": {"VASP_eV": 1.26, "dft_eV": 1.26, "difference_as_percent_of_the_gap": 0.1}, "(0/−1)": {"VASP_eV": 1.33, "dft_eV": 1.33, "difference_as_percent_of_the_gap": 0.0}}, "formation_energy_from_the_elements_in_mid_gap": {"VASP_eV": 0.07, "dft_eV": 0.05}, "search_by_charge": {"+1": "It found no state more than 0.05 eV lower.", "0": "It found no state more than 0.05 eV lower.", "−1": "It found no state more than 0.05 eV lower."}}, "g0w0": {"method": "Our DFT code ran G₀W₀ from r²SCAN, without spin–orbit coupling, on the host's own cell, with a k-mesh of 4×4×4, and on the defect's closed shells, with the supercell's 48 sites and one k-point. A closed shell's quasiparticle gives the level with the atoms held, and our own code corrects that for the cell's size, taking its charge as a point. VASP's energy of the relaxation that follows is added where an electron leaves, and subtracted where one arrives. A level that takes several electrons at once is the mean of its steps. These levels weren't converged in the cell's size or checked against measurements, and a d or f level can depend strongly on the functional from which G₀W₀ starts.", "host's_gap_eV": 2.7, "levels": {"(+1/0)": {"r²SCAN+rVV10's_level_as_percent_of_HSE06's_gap": 53, "G₀W₀'s_level_above_its_valence_band_eV": 1.53, "as_percent_of_its_gap": 57, "steps": [{"from_charge": 1, "to_charge": 0, "G₀W₀'s_level_with_the_atoms_held_eV": 2.28, "r²SCAN+rVV10's_relaxation_energy_eV": 0.74, "change_in_a_larger_supercell_eV": -0.01}]}, "(0/−1)": {"r²SCAN+rVV10's_level_as_percent_of_HSE06's_gap": 56, "G₀W₀'s_level_above_its_valence_band_eV": 1.47, "as_percent_of_its_gap": 54, "steps": [{"from_charge": -1, "to_charge": 0, "G₀W₀'s_level_with_the_atoms_held_eV": 0.95, "r²SCAN+rVV10's_relaxation_energy_eV": 0.54, "change_in_a_larger_supercell_eV": -0.01}]}}}}, "HSE06": {"method": {"name": "HSE06 supercell at one k-point, with the atoms relaxed from where r²SCAN+rVV10 left them after a search in PBEsol, and corrected for its size, with r²SCAN+rVV10's changes of energy in a larger supercell of 96 atoms", "program": "Our DFT code, after the semilocal runs in VASP 6.6.1, with our own scripts for the search, the relaxations and the size correction", "known_error": "As it's run here, 19 levels of single donors were 0.10 eV from measured ones on average, or 32% of their mean depth. It gave no value for 1 more, which may be the harder ones. The tests of the method as it's run here weren't blind: the calculation, and our rules for which values count, were refined after results on those cases had been seen, though nothing was fitted to them. With an earlier build of VASP, no larger supercell and the atoms held, a blind test missed our pass mark on 20 donors, whose depths were 0.13 eV from measured ones on average (59% of the mean depth)."}, "values": {"host_band_gap_eV": 2.45, "stable_charges": [1, -1], "further_charges_may_be_stable": true, "transition_levels": [{"charges": "+1/-1", "above_valence_band_eV": 1.37, "below_conduction_band_eV": 1.08}]}}, "DD-RSH-CAM": {"method": {"name": "DD-RSH-CAM supercell at one k-point, with the atoms relaxed from where r²SCAN+rVV10 left them after a search in PBEsol, and corrected for its size, with r²SCAN+rVV10's changes of energy in a larger supercell of 96 atoms", "program": "Our DFT code, after the semilocal runs in VASP 6.6.1, with our own scripts for the search, the relaxations and the size correction", "known_error": "As it's run here, 20 levels of single donors were 0.15 eV from measured ones on average, or 50% of their mean depth, and mostly too deep. The tests of the method as it's run here weren't blind: the calculation, and our rules for which values count, were refined after results on those cases had been seen, though nothing was fitted to them. With an earlier build of VASP, no larger supercell and the atoms held, a blind test missed our pass mark on 17 donors, whose depths were 0.19 eV from measured ones on average (79% of the mean depth)."}, "values": {"host_band_gap_eV": 2.85, "stable_charges": [1, 0, -1], "transition_levels": [{"charges": "+1/0", "above_valence_band_eV": 1.6, "below_conduction_band_eV": 1.25}, {"charges": "0/-1", "above_valence_band_eV": 1.6, "below_conduction_band_eV": 1.25}], "capture_of_a_carrier": {"charge_before": 0, "captures": "hole", "zero_phonon_line_eV": 1.6, "relaxation_energy_eV": 0.9, "mean_phonon_energy_meV": 18, "huang_rhys_factor": 51.2, "classical_barrier_to_nonradiative_capture_eV": 0.14, "emission_peak_if_radiative_eV": 0.7, "emission_width_at_300_K_eV": 0.52}}}}, "agreement": "The functionals r²SCAN+rVV10, HSE06 and DD-RSH-CAM agree that this defect can turn positive (a donor level) or negative (an acceptor level), but not on its charges: in r²SCAN+rVV10 and DD-RSH-CAM it is stable at a charge of +1, 0 and −1; in HSE06 at +1 and −1. A level counts here however deep it is, and needn't dope the crystal. Further charges may be stable in HSE06. Of the levels that can be compared, (+1/0) differs most: r²SCAN+rVV10 and DD-RSH-CAM put it 53% and 56% of the way up their gaps, and differ by 3% of the gap. These results aren't independent: the hybrids start from r²SCAN+rVV10's structures and spins, or from each other's, and try no other charge, and r²SCAN+rVV10 takes HSE06's band edges.", "formation_energy_from_the_elements_in_mid_gap": {"about": "The guest comes from its element at 0 K, and any atom that it replaces returns to its own, so no compound limits their chemical potentials. The Fermi level is in the middle of HSE06's gap, and each method has its own lowest charge there. The elements have r²SCAN's structures and magnetic orders in each method, but for weak moments and moves worth under 0.05 eV, and any change that r²SCAN found in a larger supercell is added in each. Unless it's noted otherwise, the r²SCAN and rev-vdW-DF2 values are VASP's, shifted by our DFT code's difference from it on single points in r²SCAN. The HSE06 value comes from the same code and supercells as its levels, with no dispersion forces. The rev-vdW-DF2 value comes from single points in VASP on r²SCAN's structures and spins, at each charge within 0.5 eV of the lowest in r²SCAN. HSE06's and rev-vdW-DF2's formation energies haven't been checked against measurements.", "r²SCAN+rVV10": {"program": "VASP, shifted towards our DFT code", "charge": 1, "energy_eV": 0.05}, "HSE06": {"program": "our DFT code", "charge": 1, "energy_eV": 0.25, "by_charge_with_fermi_level_at_valence_band_top_eV": {"+1": -0.97, "−1": 1.76}}, "rev-vdW-DF2": {"program": "VASP, shifted towards our DFT code", "charge": 1, "energy_eV": -0.12}, "agreement": {"on_the_sign": "they disagree", "spread_eV": 0.37, "spread_as_percent_of_the_mean_size": 264}}, "explaining_quantities": {"about": "These are for the first supercell, and the charges that came out stable, except those whose energy is only an estimate. Each functional relaxes from the last one's structure, and stops once it's predicted to gain under 8 meV more (16 in r²SCAN, after its first step), so distances may be a few hundredths of an Å off its own minimum, or still the last one's. One k-point can split bonds that should be equal, by as much as 6% for a soft centre in a narrow gap, and so a splitting of that size doesn't show a real distortion. A guest's move off its site may be false too. Orbitals are Kohn–Sham ones at the supercell's one k-point, which misses the band edges, and count from that functional's own valence-band top with no correction for the cell's charge, so they aren't transition levels. The nearest atoms needn't all be bonded.", "host_band_edges_on_r²SCAN+rVV10's_structure_with_the_mean_potentials_aligned": {"r²SCAN+rVV10": {"valence_band_top_eV": 0.0, "conduction_band_bottom_eV": 1.8}, "HSE06": {"valence_band_top_eV": -0.28, "conduction_band_bottom_eV": 2.09}}, "host_static_permittivity_in_r²SCAN_principal_values": [9.4, 9.4, 10.5], "r²SCAN+rVV10": {"moments_and_shares": "within VASP's atomic spheres", "nearest_atoms_of_the_replaced_atom_Å": {"Ge": [2.37, 2.37]}, "by_charge": {"+1": {"nearest_atoms_Å": {"Ge": [2.41, 2.42]}, "guest_off_its_site_Å": 0.32, "largest_move_of_a_host_atom_Å": 0.22, "the_cell's_moment_μB": 0, "highest_filled_orbital": {"eV": -0.19, "percent_on_the_guest": 0}, "lowest_empty_orbital": {"eV": 1.73, "percent_on_the_guest": 8}}, "0": {"nearest_atoms_Å": {"Ge": [2.21, 2.92]}, "guest_off_its_site_Å": 0.53, "largest_move_of_a_host_atom_Å": 0.32, "the_cell's_moment_μB": 1, "moment_on_the_guest_μB": 0.06, "highest_filled_orbital": {"eV": 0.58, "percent_on_the_guest": 9}, "lowest_empty_orbital": {"eV": 1.36, "percent_on_the_guest": 7}}, "-1": {"nearest_atoms_Å": {"Ge": [2.17, 3.08]}, "guest_off_its_site_Å": 0.92, "largest_move_of_a_host_atom_Å": 0.47, "the_cell's_moment_μB": 0, "highest_filled_orbital": {"eV": 0.57, "percent_on_the_guest": 6}, "lowest_empty_orbital": {"eV": 2.09, "percent_on_the_guest": 0}}}}, "HSE06": {"moments_and_shares": "Hirshfeld's and Voronoi's, in our DFT code", "nearest_atoms_of_the_replaced_atom_Å": {"Ge": [2.36, 2.36]}, "by_charge": {"+1": {"nearest_atoms_Å": {"Ge": [2.4, 2.4]}, "guest_off_its_site_Å": 0.34, "largest_move_of_a_host_atom_Å": 0.23, "the_cell's_moment_μB": 0, "highest_filled_orbital": {"eV": -0.22, "percent_on_the_guest": 0}, "lowest_empty_orbital": {"eV": 2.35, "percent_on_the_guest": 10}}, "-1": {"nearest_atoms_Å": {"Ge": [2.16, 3.08]}, "guest_off_its_site_Å": 0.94, "largest_move_of_a_host_atom_Å": 0.48, "the_cell's_moment_μB": 0, "highest_filled_orbital": {"eV": 0.65, "percent_on_the_guest": 5}, "lowest_empty_orbital": {"eV": 2.75, "percent_on_the_guest": 0}}}}, "DD-RSH-CAM": {"moments_and_shares": "Hirshfeld's and Voronoi's, in our DFT code", "nearest_atoms_of_the_replaced_atom_Å": {"Ge": [2.36, 2.36]}, "by_charge": {"+1": {"nearest_atoms_Å": {"Ge": [2.39, 2.4]}, "guest_off_its_site_Å": 0.35, "largest_move_of_a_host_atom_Å": 0.23, "the_cell's_moment_μB": 0, "highest_filled_orbital": {"eV": -0.23, "percent_on_the_guest": 0}, "lowest_empty_orbital": {"eV": 2.76, "percent_on_the_guest": 10}}, "0": {"nearest_atoms_Å": {"Ge": [2.18, 2.95]}, "guest_off_its_site_Å": 0.55, "largest_move_of_a_host_atom_Å": 0.32, "the_cell's_moment_μB": 1, "moment_on_the_guest_μB": 0.08, "highest_filled_orbital": {"eV": 0.71, "percent_on_the_guest": 8}, "lowest_empty_orbital": {"eV": 2.32, "percent_on_the_guest": 7}}, "-1": {"nearest_atoms_Å": {"Ge": [2.15, 3.09]}, "guest_off_its_site_Å": 0.95, "largest_move_of_a_host_atom_Å": 0.49, "the_cell's_moment_μB": 0, "highest_filled_orbital": {"eV": 0.71, "percent_on_the_guest": 5}, "lowest_empty_orbital": {"eV": 3.18, "percent_on_the_guest": 0}}}}}, "structure": {"host": {"relaxed_in": "r²SCAN+rVV10", "relaxed_by": "our DFT code", "cell": {"a": 5.793, "c": 9.642}, "sites": [["Ge", "4a", 0, 0, 0], ["Se", "8d", 0.2477, 0.25, 0.125]], "starting_structure": "a calculated one from the Materials Project"}, "defect_in_r²SCAN+rVV10": {"supercell_vectors_Å": [[-11.586, 0.0, 0.0], [0.0, -11.586, 0.0], [-5.793, -5.793, 9.642]], "the_16_nearest_atoms_from_the_guest_by_charge_Å": {"+1": [["Ge", -1.25, -1.58, -1.32], ["Ge", -1.24, 1.6, 1.32], ["Se", -2.54, 0.03, 2.47], ["Se", -2.55, -0.02, -2.47], ["Se", 0.44, -2.86, -2.29], ["Se", 0.44, 2.88, 2.3], ["Se", 0.31, -2.89, 2.4], ["Se", 0.31, 2.9, -2.4], ["Se", -2.6, 2.89, -0.07], ["Se", -2.61, -2.88, 0.05], ["Se", 3.23, 0.03, -2.38], ["Se", 3.23, -0.02, 2.39], ["Ge", 1.8, -1.39, -3.61], ["Ge", 1.8, 1.41, 3.62], ["Se", 3.24, 2.9, 0.0], ["Se", 3.24, -2.89, 0.0]], "0": [["Ge", -1.42, -1.22, -1.17], ["Ge", -1.44, 2.18, 1.29], ["Se", 0.03, -2.58, -2.41], ["Se", -2.79, 0.41, -2.19], ["Se", -0.02, -2.41, 2.66], ["Se", 2.88, 0.43, -2.23], ["Se", -2.88, -2.44, 0.21], ["Se", 2.92, -2.4, 0.21], ["Se", 2.8, 0.55, 2.5], ["Se", -2.82, 0.59, 2.48], ["Ge", 1.46, -1.0, -3.48], ["Se", -0.07, 3.43, -2.19], ["Ge", -1.44, -3.87, 1.44], ["Se", 0.02, 3.56, 2.63], ["Se", 2.91, 3.4, 0.13], ["Ge", 1.42, 2.03, 3.74]], "-1": [["Ge", -1.57, -0.93, -1.19], ["Ge", -1.59, 2.48, 0.9], ["Se", -0.19, -2.04, 2.66], ["Se", 2.73, -2.02, 0.19], ["Se", -0.21, -2.24, -2.58], ["Se", 2.67, 0.8, -2.28], ["Se", 2.56, 0.95, 2.48], ["Se", -3.07, -2.08, 0.2], ["Se", -2.95, 0.76, -2.15], ["Ge", 1.25, -0.64, -3.53], ["Se", -3.0, 1.02, 2.39], ["Ge", -1.61, -3.49, 1.43], ["Ge", 4.15, -0.59, -1.06], ["Se", -0.26, 3.85, -2.16], ["Ge", 1.12, 2.48, 3.65], ["Se", 2.7, 3.79, 0.11]]}}}, "notes": {"on all the methods": ["Charges from +1 to −1 were calculated, in a supercell of 48 atoms whose images lie 11.6 Å apart. There, at one mean-value k-point, away from Γ, VASP relaxed 35 defect structures with PBEsol, and then, with r²SCAN+rVV10, the best at each charge that the defect held. A relaxation stops, often at its first step in the second functional, once it is predicted to gain under 4 meV more in the first or 8 meV in the second (16 after its first step), and that gain is counted. One that runs out of steps may have up to 50 meV left. The size correction (after Kumagai and Oba) uses a static permittivity of 9.4 to 10.5 by axis. Of the structures in PBEsol, 20 began from random distortions, at charges of +1, 0 and −1. Where PBEsol left other forms near the best there, the lowest few were relaxed in r²SCAN+rVV10 too. Last, four in PBEsol began from the best structure of a nearby charge. That stage found no clearly lower state that is counted. Since the first supercell's size can decide between close structures, two more of them, at a charge of −1, were relaxed in r²SCAN+rVV10 in a larger one too. No clearly lower state came of that.", "Only the nearest neighbours are listed, so longer bonds may be left out.", "Every value leaves out spin–orbit coupling, which in r²SCAN+rVV10 narrows the host's gap by 0.06 eV (4%).", "The host was relaxed with its symmetry kept. On a coarser k-mesh that both codes took, VASP's gap with the supercell's PAW files differs from our DFT code's in HSE06 by +0.000 eV (+0.0%), and in DD-RSH-CAM by −0.019 eV (−0.7%).", "DD-RSH-CAM's share of exact exchange comes from the electronic permittivity in r²SCAN, and wasn't made self-consistent. Fitted to the screening in the random-phase approximation on r²SCAN's bands, its inverse range is 1.19 Å⁻¹.", "The search can still miss a lower structure. In 91 settled defects of a random sample, twelve further random starting structures at each charge that they held lowered the least energy at some Fermi level by over 0.1 eV in 11, in r²SCAN's first supercell. The median of those falls was 0.4 eV (17% of the gap), and the largest 1.9 eV. Counting unstable charges too, 27 of 424 states fell by over 0.1 eV. This record's values include no such further random structures.", "To scale any error here, 0.1 eV is 4.2% of this crystal's gap in HSE06. The tests and other runs of ours that the methods' notes cite mostly used earlier builds of the programs."], "on r²SCAN+rVV10": ["Aligned by the mean electrostatic potential, HSE06's valence-band top lies 0.28 eV below r²SCAN+rVV10's, and its conduction-band bottom 0.29 eV above r²SCAN+rVV10's, whose gap is 1.80 eV with the supercell's settings. Unless it is said below, a deep level stays put while those edges move, so its depth changes by that edge's shift.", "With r²SCAN+rVV10, VASP also relaxed the states that are stable or nearly so in a larger supercell, of 96 atoms whose images lie 15.1 Å apart, and corrected them likewise. That changed their energies by 0.00 eV at +1, −0.01 eV at 0 and −0.03 eV at −1. The results include those changes, while the structures and the relaxation that follows a capture are the first cell's. Any other charge takes the change of the nearest one that was repeated. Counting from the valence-band top, the first cell alone gave (+1/0) at 1.27 eV; (0/−1) at 1.35 eV.", "At a charge of +1, it has 2 Ge at 2.41 Å, where Se had 2 Ge at 2.37 Å, and lies 0.3 Å off the site. At a charge of 0, with one unpaired electron and 70% of the atoms' spin on one Ge and two Se, it has 1 Ge at 2.21 Å, where Se had 2 Ge at 2.37 Å (of which 1 Ge is now 2.92 Å away), and lies 0.5 Å off the site. At a charge of −1, it has 1 Ge at 2.17 Å, where Se had 2 Ge at 2.37 Å (of which 1 Ge is now 3.08 Å away), and lies 0.9 Å off the site.", "At a charge of 0 the defect can capture a hole from the valence-band top, which frees 1.26 eV. The atoms then move, by 8.2 amu^½ Å in mass-weighted distance, and give 0.75 eV to phonons, so the emission peaks at 0.50 eV. Of that relaxation, 0.04 eV is the correction for the cell's size, mostly for the ions' polarisation beyond it. The motion and its forces are only those within the cell. By the forces that set off that motion, the phonons' mean energy is 16 meV, and so the Huang–Rhys factor is 47. That makes the band 0.26 eV wide at half its height in the cold, and 0.47 eV at 300 K. The two states' parabolas cross 0.08 eV up, which is the classical barrier to capture without light. Any error in HSE06's gap passes into these energies. Stiff modes rule the phonons' mean energy, so the Huang–Rhys factor is a lower bound. In our tests of an earlier version of this method in GaN, emission peaks were 0.15 to 0.9 eV too low, or 4 to 26% of its gap.", "Cl₂ is taken as no richer than at 1000 K and 1 bar, and all else is at 0 K. With the Fermi level less than 0.13 eV above the valence-band top its energy is below zero, so it would form until it had pushed the Fermi level back.", "The charge 0 is stable by only 0.04 eV, which is within this method's error, so it may not be stable at all.", "The chemical potentials rest on energies at 0 K in r²SCAN+rVV10, by our DFT code, of the elements, the host and any competing phases, each relaxed within its symmetry and searched for lower magnetic states in small cells. Those phases were picked from lists of known and predicted crystals by earlier calculations and learned potentials' estimates, so one may have been missed. Unmeasured cells that seem to be only the host with a little of the guest weren't counted.", "The potentials depend on a compound that is made of molecules, and is counted as a solid at 0 K. If it's a gas in a real growth, the defect's cost could differ by an eV or more."], "on HSE06": ["Our DFT code then relaxed the perfect cell and three of the defect's structures in HSE06, on the same lattice but without dispersion forces. The perfect cell's atoms moved by up to 0.02 Å, which gained 0.05 eV, and the defect's structures were given the same moves beforehand. The valence-band top and the gap of 2.44 eV are HSE06's by our DFT code for the crystal's own cell, whose atoms were relaxed likewise, but on a k-mesh and with its symmetry kept. That widened the gap by 0.07 eV.", "At each structure's end our DFT code searched for a lower electronic state, with the net spin free. The atoms were held in that search, so it can miss a state that is lower only once they have moved. For the states that count it found none more than 0.03 eV lower.", "With r²SCAN+rVV10, VASP also relaxed the states that are stable or nearly so in a larger supercell, of 96 atoms whose images lie 15.1 Å apart, and corrected them likewise. That changed their energies by 0.00 eV at +1, −0.01 eV at 0 and −0.03 eV at −1. HSE06 wasn't run in that cell, and its energies at those charges are given the same changes. Any other charge takes the change of the nearest one that was repeated.", "As the Fermi level rises through the gap, the defect's charge goes from +1 to −1. (+1/−1) lies 1.37 eV above the valence-band top and 1.08 eV below the conduction-band bottom. It takes more than one electron at once, but there the charge 0 lies 0.01 eV higher, so near that a negative U isn't shown.", "Counting from the valence-band top, the study from r²SCAN+rVV10's energies, in HSE06's gap of 2.38 eV on r²SCAN's structure, has (+1/0) at 1.26 eV; (0/−1) at 1.33 eV.", "At a charge of +1, it has 2 Ge at 2.40 Å, where Se had 2 Ge at 2.36 Å, and lies 0.3 Å off the site. At a charge of −1, it has 1 Ge at 2.16 Å, where Se had 2 Ge at 2.36 Å (of which 1 Ge is now 3.08 Å away), and lies 0.9 Å off the site.", "The defect's own relaxation in HSE06 gained 0.01 eV at +1, 0.02 eV at 0 and 0.05 eV at −1.", "The following capture's numbers are only for information, and aren't settled, since one of its two states isn't counted as stable. At a charge of −1 the defect can capture a hole from the valence-band top, which frees 1.36 eV. The atoms then move, by 6.4 amu^½ Å in mass-weighted distance, and give 0.58 eV to phonons, so the emission peaks at 0.78 eV. Of that relaxation, 0.07 eV is the correction for the cell's size, mostly for the ions' polarisation beyond it. The motion and its forces are only those within the cell. By the forces that set off that motion, the phonons' mean energy is 20 meV, and so the Huang–Rhys factor is 29. That makes the band 0.25 eV wide at half its height in the cold, and 0.42 eV at 300 K. The two states' parabolas cross 0.26 eV up, which is the classical barrier to capture without light. Any error in HSE06's gap passes into these energies. This capture is at the level (0/−1), 1.36 eV above the valence-band top and 1.08 eV below the conduction-band bottom. That isn't among the levels above, since the state at a charge of 0 misses being stable by 0.01 eV where it comes nearest. In that state, with one unpaired electron and 68% of the atoms' spin on one Ge and two Se, it has 1 Ge at 2.19 Å, where Se had 2 Ge at 2.36 Å (of which 1 Ge is now 2.94 Å away), and lies 0.5 Å off the site.", "HSE06 often makes so wide a gap too narrow, by a few tenths of an eV or, in the widest, by over 2 eV, so levels may lie further from one edge or both than is given, and one just inside the true gap may be missed."], "on DD-RSH-CAM": ["Our DFT code then relaxed the perfect cell and three of the defect's structures in DD-RSH-CAM, on the same lattice but without dispersion forces. The perfect cell's atoms moved by up to 0.02 Å, which gained 0.07 eV, and the defect's structures were given the same moves beforehand. The valence-band top and the gap of 2.85 eV are DD-RSH-CAM's by our DFT code for the crystal's own cell, whose atoms were relaxed likewise, but on a k-mesh and with its symmetry kept. That widened the gap by 0.09 eV. DD-RSH-CAM's share of exact exchange falls from 100% at short range to 14% at long range, which is the inverse of the crystal's electronic permittivity, and is half way between at 0.4 Å.", "At each structure's end our DFT code searched for a lower electronic state, with the net spin free. The atoms were held in that search, so it can miss a state that is lower only once they have moved. For the states that count it found none more than 0.03 eV lower.", "With r²SCAN+rVV10, VASP also relaxed the states that are stable or nearly so in a larger supercell, of 96 atoms whose images lie 15.1 Å apart, and corrected them likewise. That changed their energies by 0.00 eV at +1, −0.01 eV at 0 and −0.03 eV at −1. DD-RSH-CAM wasn't run in that cell, and its energies at those charges are given the same changes. Any other charge takes the change of the nearest one that was repeated.", "As the Fermi level rises through the gap, the defect's charge goes from +1 to 0, then −1. (+1/0) lies 1.60 eV above the valence-band top and 1.25 eV below the conduction-band bottom. (0/−1) lies 1.60 eV above the valence-band top and 1.25 eV below the conduction-band bottom.", "Counting from the valence-band top, the study from r²SCAN+rVV10's energies, in HSE06's gap of 2.4 eV, has (+1/0) at 1.26 eV; (0/−1) at 1.33 eV. That puts (+1/0) 1.12 eV and (0/−1) 1.04 eV below HSE06's conduction-band bottom.", "At a charge of +1, it has 2 Ge at 2.39 Å, where Se had 2 Ge at 2.36 Å, and lies 0.3 Å off the site. At a charge of 0, with one unpaired electron and 55% of the atoms' spin on one Ge and one Se, it has 1 Ge at 2.18 Å, where Se had 2 Ge at 2.36 Å (of which 1 Ge is now 2.95 Å away), and lies 0.6 Å off the site. At a charge of −1, it has 1 Ge at 2.15 Å, where Se had 2 Ge at 2.36 Å (of which 1 Ge is now 3.09 Å away), and lies 0.9 Å off the site.", "The defect's own relaxation in DD-RSH-CAM gained 0.01 eV at +1, 0.02 eV at 0 and 0.05 eV at −1.", "At a charge of 0 the defect can capture a hole from the valence-band top, which frees 1.60 eV. The atoms then move, by 8.4 amu^½ Å in mass-weighted distance, and give 0.90 eV to phonons, so the emission peaks at 0.70 eV. Of that relaxation, 0.06 eV is the correction for the cell's size, mostly for the ions' polarisation beyond it. The motion and its forces are only those within the cell. By the forces that set off that motion, the phonons' mean energy is 18 meV, and so the Huang–Rhys factor is 51. That makes the band 0.30 eV wide at half its height in the cold, and 0.52 eV at 300 K. The two states' parabolas cross 0.14 eV up, which is the classical barrier to capture without light. Any error in DD-RSH-CAM's gap passes into these energies. Stiff modes rule the phonons' mean energy, so the Huang–Rhys factor is a lower bound. This hybrid's light, as it's calculated here, wasn't checked against measurement.", "The charge 0 is stable by only 0.01 eV, which is within this method's error, so it may not be stable at all."]}, "run_times": ["HSE06 single point, with a search for lower states, in our DFT code, 2 runs (48 atoms): 266 to 478 s each on 8 vCPUs (AMD EPYC, Intel Xeon).", "HSE06 relaxation, with a search for lower states, in our DFT code, 4 runs (48 atoms): 365 to 607 s each on 8 vCPUs (AMD EPYC, Intel Xeon).", "HSE06 band edges of the host in our DFT code, 2 runs (6 atoms): 18 to 33 s each on 16 vCPUs (AMD EPYC, Intel Xeon).", "HSE06 relaxation of the host's own cell in our DFT code (6 atoms): 11 s on 8 vCPUs (AMD EPYC).", "DD-RSH-CAM single point, with a search for lower states, in our DFT code, 2 runs (48 atoms): 159 to 373 s each on 8 vCPUs (AMD EPYC).", "DD-RSH-CAM relaxation, with a search for lower states, in our DFT code, 4 runs (48 atoms): 350 to 1,069 s each on 8 vCPUs (AMD EPYC).", "DD-RSH-CAM band edges of the host in our DFT code, 2 runs (6 atoms): 20 to 39 s each on 16 vCPUs (AMD EPYC, Intel Xeon).", "DD-RSH-CAM relaxation of the host's own cell in our DFT code (6 atoms): 17 s on 8 vCPUs (AMD EPYC).", "HSE06 single point of a reference in our DFT code, 2 runs (2 to 3 atoms): 5 to 19 s each on 8 vCPUs (AMD EPYC).", "r²SCAN+rVV10 single point, with a search for lower states, in our DFT code, 4 runs (48 atoms): 45 to 92 s each on 8 vCPUs (AMD EPYC).", "r²SCAN+rVV10 single point of a reference in our DFT code, 2 runs (2 to 3 atoms): 3 to 4 s each on 8 vCPUs (AMD EPYC).", "G₀W₀ of the host in our DFT code (6 atoms): 13 s on 16 vCPUs (AMD EPYC).", "G₀W₀ of a doped supercell in our DFT code, 2 runs (48 atoms): 68 to 85 s each on 16 vCPUs (AMD EPYC, Intel Xeon)."]}